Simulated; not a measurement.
{"formula": "LuFeB4", "space_group": "Pbam", "property": "altermagnetism and spin splitting", "method": {"name": "r²SCAN", "program": "The DFT code and BoltzTraP2 26.3.1", "known_error": "Its classing of a given order agreed with a second analysis for all 137 antiferromagnets in our tests, and r²SCAN overstated the largest splitting by 40% in the one metal that we set against photoemission (Yang et al., arXiv:2405.12575)."}, "notes": ["A mean splitting is over a k-mesh with points where symmetry allows no splitting, which in our tests made it typically 5% too low, and can hide most of a small one.", "The remaining notes are on the crystal's structure and ground state.", "r²SCAN can give a metal moments that are too large, or that the real one lacks, and can choose the wrong order."], "caution": "Some of these results are doubtful; see the notes after them.", "values": {"is_altermagnet": true, "largest_spin_moment_within_a_sphere_μB": 1.42, "wave_type": "d", "mean_splitting_in_the_top_1_eV_of_filled_states_eV": 0.045, "mean_splitting_in_the_bottom_1_eV_of_empty_states_eV": 0.038, "largest_splitting_in_those_filled_states_eV": 0.276, "largest_spin_polarisation_of_a_current_percent": null, "is_clearly_below_other_sorts_of_order": false, "best_other_order_less_best_altermagnet_meV_per_magnetic_atom": 2.6}, "structure": {"cell": {"a": 5.825, "b": 11.262, "c": 3.338}, "sites": [["Lu", "4g", 0.1274, 0.1498, 0], ["Fe", "4g", 0.1293, 0.4143, 0], ["B", "4h", 0.0227, 0.6924, 0.5], ["B", "4h", 0.1133, 0.5473, 0.5], ["B", "4h", 0.1373, 0.9682, 0.5], ["B", "4h", 0.2162, 0.8155, 0.5]], "relaxed_in": "r²SCAN", "starting_structure": "a calculated one from the Materials Project"}, "ground_state": {"method": "r²SCAN", "program": "dft", "energy_above_hull_meV_per_atom": 0, "magnetic_order": "antiferromagnetic", "kind_of_order_is_decided_in_this_method": false}, "notes_on_the_results": {"notes": ["In the calculated order, spins are parallel out to 4.14 Å, and opposed in all of the Fe–Fe pairs at 4.71 Å and in none at 4.73 Å. The real crystal's pattern can be another.", "It is an altermagnet, of d-wave type. No translation or inversion takes one spin's atoms to the other's, but a twofold screw rotation does. So the two spins' bands are split, with a sign that changes across two surfaces through Γ. Of the orders that were searched, the best that isn't an altermagnet lies within 4 meV per Fe of it, which is too close to rank. An order that alternates from cell to cell is no altermagnet. For each of the 7 distinct ways to double the cell, the one that is most like this order was also run, with no atom moved from this order's own relaxed structure. The lowest of those, which alternates across the (010) planes, lies within 4 meV per Fe of it, which is too close to rank. The energy that is given for the best other order counts the lowest of the doubled cells too.", "The splittings leave out spin–orbit coupling, and are between each band and the same band of the other spin at its k-point. The largest splitting found in the top 1 eV of the filled states is 0.28 eV, between −0.39 and −0.12 eV from the Fermi level, at a point near k = (0.12, 0.25, 0.36). Bands are paired in order of energy, which understates a splitting where they cross. By BoltzTraP2, at 300 K and with one relaxation time for both spins, a current is polarised by 1% at most, which is less than the k-mesh resolves. Here k is in the reciprocal axes of the conventional cell.", "The remaining notes are on the crystal's structure and ground state.", "The magnetic order is undecided, since the lowest states are too close to rank with confidence."]}, "run_times": {"this_property": ["BoltzTraP2, band interpolation and Boltzmann transport for one spin (24 atoms, 8 bands, 256 irreducible k-points): 9 s on 16 vCPUs (Intel Xeon).", "r²SCAN single point, 8 runs (spin-polarised): from 32 s (24 atoms, 192 k-points) to 2.1 min (48 atoms, 96 k-points) on 16 vCPUs, summing to 9.5 min.", "Together these used 2.6 vCPU-hours."]}}